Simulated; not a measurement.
{"formula": "IrH2Br6", "space_group": "C2/c", "property": "magnetic ground state among collinear orders", "method": {"name": "r²SCAN+rVV10", "program": "The DFT code, and the DFT code for spin–orbit coupling, in r²SCAN's locally collinear form", "known_error": "On insulators without a U in our tests, it told rightly whether a magnet has a net moment or is an antiferromagnet in 124 of 135, missed measured ordered moments by 0.4 μB on average, and gave an order to 9 of 22 that really have none. Its competing phases and elements may have used any of our builds. Put on one zero, their energies agreed within 0.13 meV per atom in nine of ten, but about one magnetic run in fifty ended in another state."}, "notes": ["The moments are spins alone, and a site's is that within a sphere whose radius is about 0.4 of its atom's shortest bond. That holds only a third to three quarters of a 4d or 5d ion's spin.", "A label such as Br2 counts that element's sites, in the structure's order.", "The values with spin–orbit coupling rest on a further run, with no atom moved and the spins started along c. All the others leave it out.", "The ground state's two gaps alone don't show whether spin–orbit coupling has inverted the bands.", "Without a U, the gap in r²SCAN+rVV10 of a compound with moments on an open d shell can be several times too narrow.", "The magnetic orders were compared without spin–orbit coupling, which is strong on Ir, and can change which is lowest."], "caution": "Some of these results are doubtful; see the notes after them.", "structure": {"cell": {"a": 13.949, "b": 11.341, "c": 6.353, "beta": 114.44}, "sites": [["Ir", "4e", 0, 0.0832, 0.25], ["H", "8f", 0.1225, 0.4797, 0.8551], ["Br", "8f", 0.1066, 0.0781, 1.0169], ["Br", "8f", 0.117, 0.2293, 0.5051], ["Br", "8f", 0.1346, 0.4051, 0.0493]], "relaxed_in": "r²SCAN+rVV10", "starting_structure": "a calculated one from the Alexandria database"}, "values": {"magnetic_order": "antiferromagnetic", "kind_of_order_is_decided_in_this_method": true, "net_moment_μB_per_formula_unit": 0.0, "site_moments_μB": {"Ir": [0.44, -0.44], "Br2": [0.1, -0.1]}, "with_spin_orbit": {"sizes_of_spin_moments_μB": {"Ir": 0.16}}, "without_it_on_the_same_k_points": {"sizes_of_spin_moments_μB": {"Ir": 0.45}}, "list_of_orders": [{"order": "the ground state's order (spins opposed in all of the Ir–Ir pairs at 3.70 Å and all at 7.40 Å)", "energy_meV_per_magnetic_atom": -1.5}, {"order": "spins opposed in none of the Ir–Ir pairs at 3.70 Å and all at 7.40 Å", "energy_meV_per_magnetic_atom": -1.1}, {"order": "spins opposed in half of the Ir–Ir pairs at 3.70 Å and all at 7.40 Å", "energy_meV_per_magnetic_atom": -1.1}, {"order": "spins opposed in all of the Ir–Ir pairs at 3.70 Å and half at 7.40 Å", "energy_meV_per_magnetic_atom": -1.1}, {"order": "parallel spins", "energy_meV_per_magnetic_atom": 0}]}, "ground_state": {"method": "r²SCAN+rVV10", "program": "The DFT code, and the DFT code for spin–orbit coupling, in r²SCAN's locally collinear form", "energy_above_hull_meV_per_atom": 46}, "notes_on_the_results": {"notes": ["By their coarse meshes of k-points, the list's energies can be several meV off.", "The crystal's relaxation moved far from the starting structure.", "Spins are opposed in all of the Ir–Ir pairs at 3.69 Å. The spins form alternating (001) layers, 2.9 Å apart.", "This is the lowest state found from 15 collinear starts. The list's distances and energies, per Ir, are from rougher runs with fewer k-points, on the structure relaxed from parallel spins. With the two compared states relaxed and with the full k-points, this state lies 1.8 meV per Ir below parallel spins. The list leaves out further states, from −0.5 up.", "The two runs' gaps are 0.30 eV with the coupling and 0.15 eV without it. The gap with the coupling is given as it stands, so its difference from the ground state's own gap includes the change of PAW data. The spins' common axis was held where it started, and another may be lower in energy.", "With spin–orbit coupling, Ir's spin density can point many ways within each atom, and r²SCAN has no unique form for that. The run with it takes the locally collinear form, which follows the spin's direction at each point. The gap and Ir's spin can depend strongly on that choice, and on the code. The projected form, which is the DFT code's default and takes only the spin along one axis, tends to give narrower gaps, and the multicollinear form wider ones. None is known to be the most accurate.", "The integral of the spin density's size, whatever its direction, is 1.00 μB per formula unit with the coupling and 1.03 without it."]}}